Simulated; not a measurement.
{"formula": "ZnAl", "space_group": "R-3m", "property": "relaxed structure and formation energy", "method": {"name": "r²SCAN", "program": "dft", "known_error": "On alloys and other crystals with few anions or none in our tests, it missed measured formation enthalpies by 0.05 eV per atom and volumes by 1.5% on average. Its competing phases and elements may have used any of our builds. Put on one zero, their energies agreed within 0.13 meV per atom in nine of ten, but about one magnetic run in fifty ended in another state."}, "notes": ["A learned potential took the relaxation's first steps, and DFT finished it. No distortion of lower symmetry was looked for, except any that an order of spins or orbitals brings, so the crystal may be unstable against one.", "The hull is built from a list of measured and predicted phases of these elements, in the same method. Most of those were relaxed by a learned potential and then loosely by DFT, which in a few left the potential's cell as it was.", "The states at the Fermi level are averaged over about 0.1 eV.", "The formation energy is relative to hcp Zn and fcc Al."], "values": {"formation_energy_eV_per_atom": 0.03, "energy_above_hull_meV_per_atom": 30, "cohesive_energy_eV_per_atom": 2.5, "band_gap_eV": 0.0, "states_at_fermi_level_per_eV_per_atom": 0.29, "unenhanced_sommerfeld_coefficient_mJ_per_K2_per_mol_of_atoms": 0.67, "density_g_per_cm3": 5.02, "volume_Å3_per_atom": 15.26, "magnetic_order": "none", "dimensions_of_bonding": 3, "is_polar": false, "nearest_neighbours_Å": {"Zn–Al": 2.75}, "neighbours": {"Zn": "6 Al at 2.75 Å and 6 Zn at 2.82 Å [cuboctahedron]", "Al": "6 Zn at 2.75 Å and 6 Al at 2.82 Å [cuboctahedron]"}, "lowest_mixture_of_other_formulas": [{"formula": "Al", "share_of_atoms": 0.5}, {"formula": "Zn", "share_of_atoms": 0.5}], "energy_above_that_mixture_meV_per_atom": 30}, "structure": {"cell": {"a": 2.821, "c": 13.287}, "sites": [["Zn", "3a", 0, 0, 0], ["Al", "3b", 0, 0, 0.5]], "relaxed_in": "r²SCAN", "before_relaxation": {"source": "a calculated one from the Alexandria database", "space_group": "R-3m", "cell": {"a": 2.842, "c": 13.641}, "sites": [["Zn", "3a", 0, 0, 0], ["Al", "3b", 0, 0, 0.5]]}}, "notes_on_the_results": {"notes": ["Another structure of this formula, one from Alexandria in space group R-3m too but with its atoms arranged differently, lies 6 meV per atom below the crystal. That structure has a formation energy of 0.024 eV per atom and 15.2 Å³ per atom, and is listed with 4 atoms in its primitive cell. On its own mesh of k-points, that structure's gap is zero in r²SCAN.", "No lower state came from starting with parallel spins."]}, "run_times": {"relaxation_and_ground_state": ["The learned potential PET-MAD, first guess at the structure, which DFT may not use (2 atoms): 12 s on 4 vCPUs (Intel Xeon).", "r²SCAN single point, 4 runs (2 atoms): from 4 s (2,048 k-points, light settings) to 10 s (2,048 k-points, spin-polarised, light settings) on 4 vCPUs (Intel Xeon), summing to 27 s.", "r²SCAN relaxation, 2 runs (2 atoms): 9 s (2,916 k-points, 5 steps) and 31 s (6,912 k-points, 12 steps) on 4 vCPUs (Intel Xeon).", "r²SCAN single point with band energies (2 atoms, 1,372 k-points, bands at 663 k-points): 9 s on 4 vCPUs (Intel Xeon).", "Together these used 5.9 vCPU-minutes."]}}